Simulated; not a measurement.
{"formula": "La2Au3Ga4Ge", "space_group": "P-4m2", "property": "electric field gradients and quadrupole couplings", "method": {"name": "r²SCAN", "program": "dft", "known_error": "These runs use's own PAW data, which differ from the ground state's."}, "notes": ["The gradients are for atoms at rest. Vzz is the tensor's principal value of largest size. A coupling is the size of eQVzz/h, for the isotope's tabulated quadrupole moment Q (Stone, IAEA, INDC(NDS)-0833, 2021). A site's number counts its element's sites in the structure's order.", "Spin–orbit coupling is left out, which can move the gradients at and beside Au. In our tests it moved some heavy elements' by next to nothing, and Bi's in Bi₂Se₃ by over half."], "caution": "Some of these results are doubtful; see the notes after them.", "structure": {"cell": {"a": 4.466, "c": 10.422}, "sites": [["La", "2g", 0, 0.5, 0.2491], ["Au", "1a", 0, 0, 0], ["Au", "2g", 0, 0.5, 0.6277], ["Ga", "1c", 0.5, 0.5, 0.5], ["Ga", "1d", 0, 0, 0.5], ["Ga", "2g", 0, 0.5, 0.868], ["Ge", "1b", 0.5, 0.5, 0]], "relaxed_in": "r²SCAN", "starting_structure": "a calculated one from the Alexandria database"}, "values": {"sites": {"La": {"Vzz_1e21_V_per_m2": -5.03, "asymmetry": 0.93, "isotope": "139La", "quadrupole_coupling_size_MHz": 25.1, "highest_NQR_line_MHz": 4.87}, "Au1": {"Vzz_1e21_V_per_m2": -19.2, "asymmetry": 0.0, "Vzz_axis": "along c", "isotope": "197Au", "quadrupole_coupling_size_MHz": 253, "highest_NQR_line_MHz": 127}, "Au2": {"Vzz_1e21_V_per_m2": -1.71, "asymmetry": 0.08, "Vzz_axis": "at right angles to c", "isotope": "197Au", "quadrupole_coupling_size_MHz": 22.7, "highest_NQR_line_MHz": 11.3}, "Ga1": {"Vzz_1e21_V_per_m2": -4.91, "asymmetry": 0.0, "isotope": "69Ga", "quadrupole_coupling_size_MHz": 20.3, "highest_NQR_line_MHz": 10.2}, "Ga2": {"Vzz_1e21_V_per_m2": -4.42, "asymmetry": 0.0, "isotope": "69Ga", "quadrupole_coupling_size_MHz": 18.3, "highest_NQR_line_MHz": 9.15}, "Ga3": {"Vzz_1e21_V_per_m2": 4.86, "asymmetry": 0.14, "isotope": "69Ga", "quadrupole_coupling_size_MHz": 20.1, "highest_NQR_line_MHz": 10.1}, "Ge": {"Vzz_1e21_V_per_m2": -13.4, "asymmetry": 0.0, "isotope": "73Ge", "quadrupole_coupling_size_MHz": 63.4, "highest_NQR_line_MHz": 10.6}}}, "ground_state": {"method": "r²SCAN", "program": "dft", "energy_above_hull_meV_per_atom": 12, "magnetic_order": "none"}, "notes_on_the_results": {"notes": ["At Au2, a coarser mesh of k-points changes the gradient by 17%.", "By Löwdin's projections in the DFT code, Au1's d orbitals hold 9.56 electrons, and dxy + dx²−y² − (dxz + dyz)/2 − dz² is 0.00, with z along the axis of Vzz; Au2's d orbitals hold 9.51 electrons, and dxy + dx²−y² − (dxz + dyz)/2 − dz² is 0.00, with z along the axis of Vzz. These counts move charge from anions to cations, so they compare only between sites with like neighbours, and to about 0.03 electron. A positive imbalance makes Vzz more positive, but uneven p orbitals, which aren't counted, often outweigh it.", "The gradient at Au1 and Au2 is less sure than the known error says. Those of linear gold(I) were 11 to 38% too small, and those of square-planar gold(III) up to 1.9 mm/s off, most of all where the measured one is near zero.", "At La, Ga1, Ga2, Ga3 and Ge, a coarser mesh of k-points may change the gradient by up to a quarter, or by 0.04 × 10²¹ V/m² where it is small.", "Where the asymmetry is near 1, Vzz's sign and axis say little."]}, "run_times": {"this_property": ["r²SCAN single point with electric field gradients (10 atoms, 1,960 k-points): 2.0 min on 4 vCPUs (Intel Xeon).", "r²SCAN single point with electric field gradients on a coarser k-mesh as a check (10 atoms, 864 k-points): 49 s on 4 vCPUs (Intel Xeon).", "r²SCAN single point (10 atoms, 432 k-points): 52 s on 4 vCPUs (AMD EPYC).", "Together these used 15 vCPU-minutes."]}}